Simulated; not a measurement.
{"formula": "InSI", "space_group": "Pmmn", "property": "spin–orbit splittings at the band edges", "method": {"name": "r²SCAN with spin–orbit coupling", "program": "dft", "known_error": "In our tests on 11 semiconductors with no atom heavier than tellurium, r²SCAN's split-off energies were typically 5% under the measured ones (in Carrier and Wei, arXiv:cond-mat/0403409), while its gaps are usually too narrow, and its spin splittings have had only one test against measurement (Sakano et al., arXiv:1205.3005)."}, "notes": ["The bands, and so the gap, were made self-consistent with spin–orbit coupling, with no atom moved.", "The crystal has an inversion, which with time reversal keeps every level twofold, so no band's spins are split.", "Coordinates of k are in the reciprocal axes of the conventional cell.", "The remaining notes are on the crystal's structure and ground state.", "The gap in r²SCAN+rVV10 is typically 20 to 30% too narrow, by our tests.", "With spin–orbit coupling a gap in r²SCAN+rVV10 is usually too narrow, so it needn't be nearer the real one than the gap without."], "values": {"r²SCAN_gap_without_the_coupling_eV": 1.76, "r²SCAN_gap_with_the_coupling_eV": 1.62, "valence_top_at": "zone-boundary point k = (0, 0, 0.5)", "conduction_bottom_at": "Γ", "valence_spin_splitting_meV": 0, "valence_spin_splitting_coefficient_α_eV_Å": 0, "conduction_spin_splitting_meV": 0, "conduction_spin_splitting_coefficient_α_eV_Å": 0}, "structure": {"origin_choice": 2, "cell": {"a": 3.945, "b": 5.268, "c": 8.884}, "sites": [["In", "2a", 0.25, 0.25, 0.1178], ["S", "2b", 0.25, 0.75, 0.0761], ["I", "2b", 0.25, 0.75, 0.6428]], "relaxed_in": "r²SCAN+rVV10", "starting_structure": "a calculated one from the Alexandria database"}, "ground_state": {"method": "r²SCAN+rVV10", "program": "dft", "energy_above_hull_meV_per_atom": 11, "magnetic_order": "none"}, "notes_on_the_results": {"notes": ["Without the coupling, neither edge is a threefold level that lies clear of the other bands, so no split-off energy is given."]}, "run_times": {"this_property": ["r²SCAN single point, 2 runs (6 atoms): 6 s (48 k-points) and 12 s (210 k-points) on 4 vCPUs (Intel Xeon).", "r²SCAN single point with band energies, 2 runs (6 atoms, 48 k-points): 12 s (bands at 26 k-points) and 19 s (bands at 85 k-points) on 4 vCPUs (Intel Xeon).", "r²SCAN+SOC single point with band energies (6 atoms, 48 k-points, with a search for the band edges over many further k-points): 7 s on 16 vCPUs (Intel Xeon).", "Together these used 5.1 vCPU-minutes."]}}